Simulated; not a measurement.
{"formula": "La2MnPt3Ga4", "space_group": "P-4m2", "property": "Bader charges", "method": {"name": "r²SCAN, with Bader's analysis of the density", "program": "our DFT code", "known_error": "In our tests on over 100 crystals, our DFT code's and VASP's mean charges of an element differed by 0.01 e in the median, and by about 0.3 e at most, in perchlorates, where our DFT code's match a calculation with all the electrons."}, "notes": ["Sites are numbered by element in the order of the structure's list, and are given only where an element's atoms differ by 0.05 e or more.", "A Bader charge is not an oxidation state: in a salt it's usually smaller, and in an alloy it also counts how the atoms share the space.", "Our own script averages the atoms' charges, and gives any maximum of the density on a bond between two like atoms of a non-metal or metalloid to those atoms.", "Electrons between the atoms, as in an electride, count as an atom's unless the density has a maximum there.", "The values leave out spin–orbit coupling.", "The remaining notes are on the crystal's structure and ground state.", "r²SCAN can give a metal moments that are too large, or that the real one lacks, and can choose the wrong order."], "values": {"mean_charges_e": {"La": 1.63, "Mn": 0.48, "Pt": -1.48, "Ga": 0.18}, "charges_of_unlike_sites_e": {"Pt1": -1.39, "Pt2": -1.53, "Ga1": 0.44, "Ga2": 0.45, "Ga3": -0.08}, "mean_basin_volumes_Å3": {"La": 21.4, "Mn": 15.0, "Pt": 25.4, "Ga": 15.6}}, "structure": {"cell": {"a": 4.274, "c": 10.754}, "sites": [["La", "2g", 0, 0.5, 0.2557], ["Mn", "1a", 0, 0, 0], ["Pt", "1b", 0.5, 0.5, 0], ["Pt", "2g", 0, 0.5, 0.6297], ["Ga", "1c", 0.5, 0.5, 0.5], ["Ga", "1d", 0, 0, 0.5], ["Ga", "2g", 0, 0.5, 0.8645]], "relaxed_in": "r²SCAN", "starting_structure": "a calculated one from the Alexandria database"}, "ground_state": {"method": "r²SCAN", "program": "our DFT code", "energy_above_hull_meV_per_atom": 23, "magnetic_order": "antiferromagnetic"}, "run_times": {"this_property": ["Our DFT code, r²SCAN single point with Bader charges (20 atoms, 256 k-points, spin-polarised): 99 s on 16 vCPUs (AMD EPYC)."]}}